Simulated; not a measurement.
{"formula": "AuSn4", "space_group": "Ccce", "property": "relaxed structure and ground state", "method": {"name": "SCAN", "program": "VASP 6.6.1", "in_general": "The crystal is relaxed with density functional theory in VASP, a plane-wave PAW code, using SCAN, a meta-GGA functional, with spin. DFT starts from a learned potential's guess (PET-MAD or PET-OMat) where that lies near the starting structure, and from the starting structure too where the guess goes far. A few collinear magnetic orders are tried wherever a moment survives, and the relaxation keeps the starting symmetry unless such an order lowers it. All this is at 0 K, for perfectly ordered crystals, without zero-point energy, spin–orbit coupling, a Hubbard U or long-range dispersion forces. VASP gives the energies, forces and stresses, and our own optimiser moves the atoms and the cell, with the stress corrected for the finite cutoff."}, "values": {"volume_Å3_per_atom": 25.09, "density_g_per_cm3": 8.89, "formation_energy_eV_per_atom": -0.031, "band_gap_eV": 0.0, "magnetic_order": "none"}, "structure": {"origin_choice": 2, "cell": {"a": 6.498, "b": 11.855, "c": 6.513}, "sites": [["Au", "4a", 0, 0.25, 0.25], ["Sn", "16i", 0.166, 0.1205, 0.5839]], "relaxed_in": "SCAN", "starting_structure": "a calculated one from the Materials Project", "before_relaxation": {"space_group": "Ccce", "origin_choice": 2, "cell": {"a": 6.494, "b": 11.966, "c": 6.567}, "sites": [["Au", "4a", 0, 0.25, 0.25], ["Sn", "16i", 0.1645, 0.119, 0.5827]]}}, "measured": ["Measured at an unlisted temperature, in space group Aea2: a = 6.512 Å, b = 6.516 Å and c = 11.707 Å (Journal of the Less Common Metals, 1984; COD 1510307). The relaxed volume is 1.0% larger. The relaxed crystal is more symmetric than the measured one: its cell's shape differs by strains of up to 0.9%, and its atoms are displaced by up to 0.09 Å."], "notes_on_the_results": {"notes": ["Relaxed AuSn₄: space group Ccce, 10 atoms in the primitive cell, 25.09 Å³ per atom, 8.89 g/cm³", "Neighbours: Au has 8 Sn at 2.87 Å [square antiprism]. Sn has 2 Au at 2.87 Å and 7 Sn (2 at 3.06, 4 at 3.43 and 1 at 3.44 Å).", "Formation energy: −0.031 eV per atom, from fcc Au (space group Fm-3m) and grey Sn (space group Fd-3m).", "Magnetism: no moments survive from a start with parallel spins.", "Band gap (SCAN): none, so it is a metal. The density of states at the Fermi level, averaged over about 0.1 eV, is 0.39 per eV per atom."]}, "run_times": {"this_calculation": ["The learned potential PET-MAD, first guess at the structure, which DFT may not use (10 atoms): 12 s on 4 vCPUs (AMD EPYC).", "VASP, SCAN single point (10 atoms, 3×3×3 k-mesh, spin-polarised, light settings): 14 min on 4 vCPUs (AMD EPYC).", "VASP, SCAN single point (10 atoms, 200 k-points): 10 min on 16 vCPUs (AMD EPYC).", "The learned potential PET-OMat, finite-difference Hessian to precondition DFT's relaxation, 2 runs (10 atoms): 11 to 13 s each on 4 vCPUs (AMD EPYC).", "VASP, SCAN relaxation, 2 runs (10 atoms): 12 min (96 k-points, 6 steps) and 29 min (200 k-points, 5 steps) on 16 vCPUs (AMD EPYC).", "VASP, SCAN single point with band energies (10 atoms, 200 k-points, bands at 100 k-points): 11 min on 16 vCPUs (Intel Xeon).", "Together these used 18 vCPU-hours."]}}